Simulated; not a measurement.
{"formula": "Sr2MgAg3Sn4", "space_group": "P-4m2", "property": "relaxed structure and formation energy", "method": {"name": "r²SCAN", "program": "dft", "known_error": "On alloys and other crystals with few anions or none in our tests, it missed measured formation enthalpies by 0.05 eV per atom and volumes by 1.5% on average. Its competing phases and elements may have used any of our builds. Put on one zero, their energies agreed within 0.13 meV per atom in nine of ten, but about one magnetic run in fifty ended in another state."}, "notes": ["A learned potential took the relaxation's first steps, and DFT finished it. No distortion of lower symmetry was looked for, except any that an order of spins or orbitals brings, so the crystal may be unstable against one.", "The values with spin–orbit coupling rest on a further run, with no atom moved. All the others leave it out.", "The hull is built from a list of measured and predicted phases of these elements, in the same method. Most of those were relaxed by a learned potential and then loosely by DFT, which in a few left the potential's cell as it was.", "In our tests the cohesive energies of 22 transition metals missed by 0.4 eV per atom on average, and a compound carries its elements' errors in proportion.", "The states at the Fermi level are averaged over about 0.1 eV.", "A label such as Ag1 counts that element's sites, in the structure's order.", "The formation energy is relative to fcc Sr (ferromagnetic in r²SCAN, unlike the real metal; the moments lower that metal by about 8 meV per Sr atom), hcp Mg, fcc Ag and grey Sn.", "Our list of phases has no other structure of this formula, so none was compared.", "r²SCAN puts grey tin, the reference for Sn, about 0.1 eV per atom too far below white tin, the metal (against the real difference in Mehl et al., arXiv:2010.07168). So a metal's formation energy can be about 0.1 eV too high for each Sn atom, as our fit to measured intermetallics also finds, with a wide scatter. That changes its energy above the hull only where elemental Sn is a competing phase."], "structure": {"cell": {"a": 4.586, "c": 12.307}, "sites": [["Sr", "2g", 0, 0.5, 0.2509], ["Mg", "1a", 0, 0, 0], ["Ag", "1b", 0.5, 0.5, 0], ["Ag", "2g", 0, 0.5, 0.6404], ["Sn", "1c", 0.5, 0.5, 0.5], ["Sn", "1d", 0, 0, 0.5], ["Sn", "2g", 0, 0.5, 0.8608]], "relaxed_in": "r²SCAN", "before_relaxation": {"source": "a calculated one from the Alexandria database", "space_group": "P-4m2", "cell": {"a": 4.669, "c": 12.158}, "sites": [["Sr", "2g", 0, 0.5, 0.2496], ["Mg", "1a", 0, 0, 0], ["Ag", "1b", 0.5, 0.5, 0], ["Ag", "2g", 0, 0.5, 0.6384], ["Sn", "1c", 0.5, 0.5, 0.5], ["Sn", "1d", 0, 0, 0.5], ["Sn", "2g", 0, 0.5, 0.8617]]}}, "values": {"formation_energy_eV_per_atom": -0.409, "energy_above_hull_meV_per_atom": 15, "cohesive_energy_eV_per_atom": 3.1, "band_gap_eV": 0.0, "states_at_fermi_level_per_eV_per_atom": 0.41, "unenhanced_sommerfeld_coefficient_mJ_per_K2_per_mol_of_atoms": 0.96, "density_g_per_cm3": 6.4, "volume_Å3_per_atom": 25.88, "magnetic_order": "none", "formation_energy_with_spin_orbit_eV_per_atom": -0.411, "band_gap_with_spin_orbit_eV": 0.0, "states_at_fermi_level_with_spin_orbit_per_eV_per_atom": 0.41, "dimensions_of_bonding": 3, "is_polar": false, "nearest_neighbours_Å": {"Ag–Sn": 2.71, "Mg–Sn": 2.86, "Sr–Ag": 3.51}, "neighbours": {"Sr": "6 Ag (4 at 3.51 and 2 at 3.85 Å), 8 Sn (4 at 3.52 and 4 at 3.83 Å) and 2 Mg at 3.85 Å", "Mg": "4 Sn at 2.86 Å, 4 Ag at 3.24 Å and 4 Sr at 3.85 Å", "Ag1": "4 Sn at 2.86 Å, 4 Mg at 3.24 Å and 4 Sr at 3.85 Å", "Ag2": "5 Sn (1 at 2.71 and 4 at 2.87 Å) and 4 Sr at 3.51 Å", "Sn1 and Sn2": "4 Ag at 2.87 Å, 4 Sn at 3.24 Å and 4 Sr at 3.83 Å [distorted cuboctahedron]", "Sn3": "3 Ag (1 at 2.71 and 2 at 2.86 Å), 2 Mg at 2.86 Å and 4 Sr at 3.52 Å"}, "lowest_mixture_of_other_formulas": [{"formula": "SrAg2Sn2", "space_group": "I4/mmm", "share_of_atoms": 0.5, "formation_energy_eV_per_atom": -0.381, "structure_is_from": "the Materials Project"}, {"formula": "SrMgAgSn2", "space_group": "I-4m2", "share_of_atoms": 0.5, "formation_energy_eV_per_atom": -0.467, "structure_is_from": "OQMD"}], "energy_above_that_mixture_meV_per_atom": 15}, "notes_on_the_results": {"notes": ["No lower state came from starting with parallel spins."]}, "run_times": {"relaxation_and_ground_state": ["The learned potential PET-MAD, first guess at the structure, which DFT may not use (10 atoms): 10 s on 4 vCPUs (AMD EPYC).", "r²SCAN single point, 5 runs (10 atoms): from 14 s (128 k-points, light settings) to 26 s (384 k-points) on 4 vCPUs (AMD EPYC), summing to 1.7 min.", "r²SCAN relaxation, 2 runs (10 atoms): 18 s (144 k-points, 6 steps) and 18 s (384 k-points, 5 steps) on 16 vCPUs (AMD EPYC).", "r²SCAN single point with band energies (10 atoms, 196 k-points, bands at 101 k-points): 14 s on 16 vCPUs (AMD EPYC).", "r²SCAN single point with density of states (10 atoms, 147 k-points, 1,176-point k-mesh for the density of states): 14 s on 16 vCPUs (AMD EPYC).", "r²SCAN+SOC single point with density of states (10 atoms, 147 k-points, 1,176-point k-mesh for the density of states): 50 s on 16 vCPUs (AMD EPYC).", "Together these used 38 vCPU-minutes."]}}